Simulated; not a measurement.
{"formula": "CdSe", "space_group": "P6_3mc", "property": "Seebeck coefficient against doping and temperature", "of": {"carriers": "holes"}, "method": {"name": "Boltzmann equation at a constant relaxation time, on r²SCAN's bands with spin–orbit coupling and without rVV10", "program": "The DFT code and BoltzTraP2 26.3.1", "known_error": "In our tests on 18 doped crystals with gaps under 1 eV in r²SCAN, it missed 76 measured coefficients by 24 μV/K in the median, and nine in ten by under 100. Our checks add no k-points between the lines that a note describes, so a value can occasionally be off by several times what they show, above all where many bands cross near an edge, as in a supercell."}, "notes": ["Each mass is that of one parabolic band with as many holes and the same conductivity or Seebeck coefficient.", "The values without an axis are for grains of all orientations side by side.", "While one sign of carrier conducts, the coefficient depends on how the relaxation time changes with energy, and not on its length. The second set of values has scattering in proportion to the density of states, which in doped crystals missed measurements by more, nearly always falling short, and sometimes had the wrong sign.", "Doping only moves the Fermi level in the static crystal's bands, which is crude at 10²¹ per cm³. Phonon drag and polarons are left out, and whether the crystal can be so doped or so heated isn't calculated.", "The remaining notes are on the crystal's structure and ground state.", "A crystal with this formula and space group has been made, but this one began from another, predicted structure, and needn't have the same arrangement of atoms."], "caution": "Some of these results are doubtful; see the notes after them.", "values": {"net_doping_per_cm3": [1e+18, 1e+19, 1e+20, 1e+21], "seebeck_coefficient_microvolt_per_K": {"300 K": [514, 318, 139, 38], "600 K": [605, 408, 217, 81], "900 K": [633, 467, 274, 121]}, "seebeck_coefficient_with_scattering_by_density_of_states_microvolt_per_K": {"300 K": [453, 262, 99, 5], "600 K": [546, 350, 162, 26], "900 K": [-29, 390, 208, 52]}, "seebeck_coefficient_by_axis_microvolt_per_K": {"a": {"300 K": [510, 315, 138, 43], "600 K": [607, 409, 220, 88], "900 K": [640, 473, 281, 129]}, "c": {"300 K": [521, 324, 141, 28], "600 K": [602, 404, 211, 63], "900 K": [619, 454, 260, 101]}}, "conductivity_over_relaxation_time_1e18_per_ohm_m_s": {"300 K": [0.03, 0.3, 3.0, 21], "600 K": [0.028, 0.28, 2.7, 21], "900 K": [0.026, 0.25, 2.4, 20]}, "conductivity_over_relaxation_time_by_axis_1e18_per_ohm_m_s": {"a": {"300 K": [0.031, 0.31, 2.9, 22], "600 K": [0.028, 0.28, 2.7, 22], "900 K": [0.026, 0.25, 2.5, 22]}, "c": {"300 K": [0.03, 0.3, 3.0, 19], "600 K": [0.028, 0.28, 2.7, 18], "900 K": [0.025, 0.24, 2.3, 17]}}, "undoped_seebeck_coefficient_microvolt_per_K": {"600 K": -667, "900 K": -449}, "undoped_seebeck_coefficient_with_scattering_by_density_of_states_microvolt_per_K": {"600 K": -821, "900 K": -540}, "undoped_seebeck_coefficient_by_axis_microvolt_per_K": {"a": {"600 K": -664, "900 K": -444}, "c": {"600 K": -672, "900 K": -459}}, "undoped_conductivity_over_relaxation_time_1e18_per_ohm_m_s": {"600 K": 0.00027, "900 K": 0.012}, "undoped_conductivity_over_relaxation_time_by_axis_1e18_per_ohm_m_s": {"a": {"600 K": 0.00026, "900 K": 0.012}, "c": {"600 K": 0.00027, "900 K": 0.012}}, "undoped_carriers_of_each_sign_per_cm3": {"600 K": 1000000000000000.0, "900 K": 5e+16}, "fermi_level_below_the_valence_band_top_eV": {"300 K": [-0.08, -0.02, 0.06, 0.27], "600 K": [-0.23, -0.11, 0.02, 0.25], "900 K": [-0.4, -0.22, -0.03, 0.23]}, "conductivity_mass_in_electron_masses": {"300 K": [0.93, 0.93, 0.95, 1.3], "600 K": [1.0, 1.0, 1.0, 1.4], "900 K": [1.1, 1.1, 1.2, 1.4]}, "seebeck_mass_in_electron_masses": {"300 K": [1.2, 1.2, 1.2, 1.3], "600 K": [1.2, 1.2, 1.2, 1.4], "900 K": [1.3, 1.3, 1.3, 1.5]}, "highest_power_factor_over_relaxation_time_1e10_W_per_m_K2_s": {"300 K": 5.7, "600 K": 14, "900 K": 30}, "doping_at_that_power_factor_per_cm3": {"300 K": 1e+20, "600 K": 3e+20, "900 K": 1e+21}, "seebeck_coefficient_at_that_power_factor_microvolt_per_K": {"300 K": 142, "600 K": 142, "900 K": 121}, "gap_of_these_bands_eV": 0.99}, "structure": {"cell": {"a": 4.316, "c": 14.081}, "sites": [["Cd", "2a", 0, 0, 0], ["Cd", "2b", "1/3", "2/3", 0.2501], ["Se", "2a", 0, 0, 0.1877], ["Se", "2b", "1/3", "2/3", 0.4379]], "relaxed_in": "r²SCAN+rVV10", "starting_structure": "a calculated one from the Open Quantum Materials Database"}, "ground_state": {"method": "r²SCAN+rVV10", "program": "dft", "energy_above_hull_meV_per_atom": 0, "magnetic_order": "none"}, "notes_on_the_results": {"notes": ["The undoped crystal's own electrons and holes change the coefficient by 10 μV/K or more up to 10¹⁸ per cm³ at 900 K, and the second set's often at heavier doping and lower temperature too. Those values hang on the gap, and on giving electrons and holes the same relaxation time. r²SCAN usually makes a gap too narrow. HSE06 gives these bands a gap of 1.43 eV.", "The bands have a gap of 0.99 eV, against a gap of 1.11 eV without spin–orbit coupling.", "The sums count the calculated bands' states within 1.2 eV of the band edges, with BoltzTraP2's limit on the Fermi function's argument (fd._FD_XMAX) set to 60. For the second set, our script finds the mean squared velocity at each energy in bins of 0.005 meV, on up to eight randomly shifted k-meshes.", "BoltzTraP2 interpolated the bands from 134 k-points that symmetry leaves distinct, and misses further points near the edges by about 1 meV. The crystal's lattice planes lie up to 14.1 Å apart, so each k-point near a band edge was put on a line of 12 across the zone, at right angles to those planes. As a check, the sums were repeated with lines of half as many, and with a Fourier series that is smoother from one line to the next, each time with other random shifts. That changes the given tables of Seebeck coefficients and conductivities by 3% or less, with a coefficient's size taken as at least 86 μV/K and at most 500.", "The undoped values hang on the gap, and the coefficient above all on the assumption that electrons and holes have the same relaxation time. At 600 and 900 K they hold only for a perfect crystal, since a real one's defects can outnumber so few carriers. At 300 K so few carriers cross the gap that they aren't given.", "The highest power factor is sought among the dopings of 10¹⁷ to 10²¹ per cm³ that give the coefficient the carriers' own sign, and leave the Fermi level within 0.5 eV of the gap. At 900 K it is still rising at one of those limits.", "The remaining notes are on the crystal's structure and ground state.", "At its size, the gap in r²SCAN+rVV10 is typically 20 to 40% too narrow, by our tests, and can be under half the real one."]}, "run_times": {"this_property": ["r²SCAN single point, 2 runs (8 atoms): 8 s (54 k-points) and 14 s (243 k-points) on 4 vCPUs (AMD EPYC).", "r²SCAN single point with band energies, 2 runs (8 atoms, 54 k-points): 9 s (bands at 3 k-points) and 13 s (bands at 46 k-points) on 4 vCPUs (AMD EPYC).", "r²SCAN+SOC single point with band energies, 3 runs (8 atoms, 54 k-points): from 12 s (bands at 16 k-points) to 19 s (bands at 33 k-points) on 16 vCPUs (AMD EPYC), summing to 47 s.", "r²SCAN+SOC single point with band energies, 2 runs (8 atoms, 54 k-points): 31 s (bands at 3 k-points) and 3.7 min (bands at 84 k-points) on 4 vCPUs.", "BoltzTraP2, band interpolation and Boltzmann transport, 3 runs (8 atoms, 22 bands): from 41 s (134 irreducible k-points) to 55 s (104 irreducible k-points) on 4 vCPUs (AMD EPYC), summing to 2.5 min.", "Together these used 42 vCPU-minutes."]}}